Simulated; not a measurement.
{"film": "amorphous In–Zn oxide (In:Zn = 1:2)", "defect": "an oxygen vacancy", "method": "Plane-wave PAW DFT in VASP 6.6.1, with the potentials In_d, Ga_d_GW, Zn, O and H, at 450 eV, in a periodic amorphous cell of about 72 metal atoms, made self-consistent at the one k-point (¼, ¼, ¼). Each run begins with a rough one in PBEsol, which in a charged cell gives a BRMIX warning, as it starts from neutral atoms. Every run is a single point at a structure that r²SCAN relaxed in our DFT code, in a cell that a learned potential had quenched. A defect's structure is a minimum from a search about one site. It needn't be the lowest there, nor its charge the stable one. The cell has one defect for about 100 O, and a uniform background cancels any charge. Its O are matched to the perfect film's by the least movement, which also names any vacant site, and a distance from the defect is from the nearest of that site and its H. r²SCAN and LAK are meta-GGAs, and HSE06 is a screened hybrid. A shift is a core electron's binding energy, as XPS sees it, less its element's mean in the perfect cell. An initial-state shift has no hole, and is that of the depth of r²SCAN's 1s level, for the metals too. A shift with the hole comes from the cost in total energy of taking an electron from one atom's O 1s, In 3d, Ga 2p or Zn 2p shell and out of the cell, while the valence electrons relax, without spin, and the atoms and the other core electrons are held. That cost less the 1s level's depth is set against its mean over eight O, or two atoms of that metal, drawn at random from the perfect cell, and the difference is added to the initial-state shift. A defect's cell is aligned with the perfect one on the levels of the half of the atoms that lie furthest from the defect. The atoms described are any hydroxyl's O, the nearest metal to any H on metal and, where electrons are trapped, the nearby metal or pair of metals whose spheres gain most s electrons in r²SCAN. Beside an H, those must also match the metals that hold the electrons in our DFT code. If that leaves no O or no metal, the most changed one is added, which is that within 4 Å whose 1s level the defect moves most, up or down. In, Ga and Zn count as bonded to O within 2.65, 2.35 and 2.5 Å, and to H within 2.45, 2.2 and 2.25, and H to O within 1.3.", "film's_making": "The film is modelled by 7 cubic, periodic and stoichiometric cells of 156 atoms, with no surface and no hydrogen of their own. A learned potential cooled each from a melt, at 10 K/ps from 1,900 to 700 K, at no pressure. 1 more of this film's cells was dropped for beginning to crystallise. r²SCAN relaxed the cells to zero pressure, though a cube keeps a shear stress of about 1 GPa, and aged them: it put a vacancy (neutral, and +2) or a proton at each O, or a hydride beside each metal atom, relaxed, undid that and relaxed again, and kept any form that was over 0.04 eV lower with no O–O or metal–metal bond. A wider search can still find lower ones. A sputtered or ALD film isn't made so, and its structure may differ.", "known_errors": "An initial-state shift can have the wrong sign beside a defect: in our first 450 or so defects, r²SCAN's hole added 0.4 to 1.0 eV at a hydroxyl, and took 0.3 to 1.0 eV from a metal with trapped electrons, 0.2 ± 0.1 from a hydride's metal and 0.1 ± 0.2 from an O beside a vacancy. Beside a charged defect that was alone, with no free carriers, the shifts would be roughly 0.2 eV higher for each positive charge and lower for each negative one, which can be 100% of them, and that isn't added. The few drawn atoms leave the zero of the shifts with a hole unsure by about 0.04 eV, or 8% of a shift of 0.5 eV. In five defects' cells, a cutoff of 600 eV or four k-points moved r²SCAN's shifts by at most 0.01 eV, or 2% of their mean size. Between gases, such shifts were within about 5% of those of PySCF with all electrons, though each metal had only two or three gases. No larger cell was tried, and no second code has repeated a film.", "lab_check": "Against hydroxyls' measured O 1s shifts in eight crystalline hydroxides and oxyhydroxides, r²SCAN's were 14% (0.16 eV) off on average, mostly too small, which passes our bar of 25%. LAK's and HSE06's were 12% off. In amorphous InGaZnO₄, ZnGa₂O₄ and ZnAl₂O₄, seven separations of O 1s from a metal's line, less the same in that metal's own oxide, were 92% (0.23 eV) off in r²SCAN, which misses that bar, though the sources themselves scatter by 0.1 to 0.3 eV. The shifts of metal–metal bonds in GaSe and InSe had the right sign and were 33% too small, but are too few for a test. No shift at a vacancy or a hydride was checked.", "series": "XPS shifts: oxygen vacancies in amorphous In–Zn oxide (In:Zn = 1:2)", "cell": {"name": "cell 6, site 117, from a later search", "atoms_with_no_defect": "In24 Zn48 O84", "side_Å": 12.61, "film's_density_g/cm³": 6.17}, "charge": "+2", "metals_about_the_vacant_site_in_the_perfect_film": "In2Zn2", "atoms_within_4_Å_of_the_defect_or_described_below,_by_their_numbers_in_this_cell,_xyz_in_Å": "the vacant site: 0.00 0.00 0.00; Zn 66: -1.70 1.28 -0.33; O 93: 2.05 -0.44 1.06; In 15: 0.42 -0.29 2.44; In 18: 2.43 0.98 -0.38; Zn 57: -0.63 -1.98 -1.64; O 152: -0.10 1.81 2.09; O 98: -2.62 0.58 1.21; O 108: 1.84 0.37 -2.27; O 127: 0.02 -2.36 1.82; O 81: 1.18 -2.40 -1.33; O 89: -0.81 2.86 -0.66; O 141: -0.81 -0.84 -3.12; Zn 60: 1.38 -3.00 0.51; Zn 64: 0.47 3.31 0.80; O 118: -3.04 0.64 -1.54; Zn 43: 0.32 0.76 -3.51; O 130: -1.89 -3.05 -0.76; O 116: 2.04 3.01 -0.48; Zn 54: -1.69 -3.11 1.19; Zn 53: -2.02 2.21 2.28", "atoms": [{"line": "O 1s of atom 93", "is": "the most changed O within 4 Å", "neighbours_(and_how_many_O_each_metal_has)": "In at 2.05 Å (4 O), In at 2.15 Å (5 O), In at 2.27 Å (5 O)", "from_the_defect_Å": 2.35, "in_the_perfect_film": "In at 2.07 Å (5 O), In at 2.16 Å (5 O), In at 2.19 Å (6 O)", "moved_from_there_Å": 0.42, "initial-state_shift_in_r²SCAN_eV": 0.19, "of_which_the_change_from_the_perfect_film_eV": 0.66, "shift_with_the_hole_eV": {"r²SCAN": 0.0, "LAK": 0.04, "HSE06": 0.06}}, {"line": "Zn 2p of atom 66", "is": "the most changed metal within 4 Å", "neighbours": "O at 1.84, 1.92 and 1.93 Å; nearest metal Zn at 2.79 Å", "from_the_defect_Å": 2.15, "in_the_perfect_film": "O at 1.90, 1.94, 1.98 and 2.02 Å; nearest metal Zn at 2.91 Å", "moved_from_there_Å": 0.27, "initial-state_shift_in_r²SCAN_eV": 1.09, "of_which_the_change_from_the_perfect_film_eV": 1.35, "shift_with_the_hole_eV": {"r²SCAN": 0.86, "LAK": 0.86, "HSE06": 0.93}}], "other_atoms_within_4_Å": {"columns": "the atom (and its neighbours), its distance from the defect in Å, its initial-state shift in r²SCAN, and the change in that from the perfect film, in eV", "rows": ["In 15 (5 O, was 6 O) 2.49 0.26 0.29", "In 18 (4 O, was 5 O) 2.64 0.13 0.35", "Zn 57 (3 O, was 4 O) 2.65 0.93 1.06", "O 152 (In2Zn2) 2.77 0.28 0.14", "O 98 (In2Zn2) 2.94 0.30 0.44", "O 108 (In2Zn2) 2.95 0.15 0.25", "O 127 (In2Zn2) 2.98 0.48 0.16", "O 81 (InZn3) 2.99 0.26 0.25", "O 89 (Zn4) 3.05 0.12 0.41", "O 141 (InZn3) 3.33 0.55 0.35", "Zn 60 (4 O) 3.34 0.08 -0.03", "Zn 64 (5 O, was 4 O) 3.44 -0.25 -0.03", "O 118 (In2Zn2) 3.47 0.28 0.22", "Zn 43 (4 O) 3.60 0.24 0.08", "O 130 (InZn3) 3.66 0.60 0.24", "O 116 (In2Zn2) 3.67 0.40 -0.03", "Zn 54 (4 O) 3.73 0.07 -0.01", "Zn 53 (4 O) 3.76 0.15 0.14"]}, "initial-state_shifts_in_r²SCAN_of_the_cell's_83_O": {"mean_change_from_the_perfect_film_of_the_11_within_4_Å_eV": 0.28, "greatest_eV": {"here": 0.66, "at_the_same_sites_in_the_perfect_film": 0.61}, "number_over_+0.8_eV": {"here": 0, "at_the_same_sites_in_the_perfect_film": 0}}, "rough_addition_to_the_shifts_beside_the_defect_if_it_were_alone,_with_no_background_or_free_carriers,_as_a_point_charge_in_the_film's_calculated_static_permittivity_eV": 0.38, "mean_seconds_for_one_hole_on_16_vCPUs,_with_the_last_two_starting_from_r²SCAN's_orbitals": {"the start in PBEsol": 173, "r²SCAN": 286, "LAK": 433, "HSE06": 1816}, "run_times": ["r²SCAN ground state, with core levels and field gradients, in VASP, 2 runs (155 to 156 atoms): 397 to 545 s each on 16 vCPUs (AMD EPYC).", "single points with a core hole in r²SCAN, then LAK, then HSE06, in VASP, 2 runs (155 atoms): 2,189 to 3,231 s each on 16 vCPUs (AMD EPYC).", "LAK ground state, with core levels and field gradients, in VASP (155 atoms): 742 s on 16 vCPUs (AMD EPYC).", "HSE06 ground state, with core levels and field gradients, in VASP (155 atoms): 2,449 s on 16 vCPUs (AMD EPYC)."]}